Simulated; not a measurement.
{"formula": "C16H14O10", "space_group": "P-1", "property": "effective masses", "method": {"name": "r²SCAN+rVV10 without spin–orbit coupling or phonons, as the bare bands' conductivity masses, averaged over each edge's carriers at 300 K", "program": "The DFT code and BoltzTraP2 26.3.1"}, "notes": ["A carrier's mass is the harmonic mean over directions.", "The distance to the next band is the least at one k-point, among the states within 0.1 eV of the edge.", "Coordinates of k are in the reciprocal axes of the conventional cell.", "The remaining notes are on the crystal's structure and ground state.", "In a crystal of molecules, the gap in r²SCAN+rVV10 was typically 35 to 45% narrower than by G₀W₀ in our tests."], "caution": "Some of these results are doubtful; see the notes after them.", "structure": {"cell": {"a": 6.083, "b": 5.791, "c": 10.896, "alpha": 91.76, "beta": 92.79, "gamma": 112.65}, "sites": [["C", "2i", 0.0141, 0.1198, 0.1651], ["C", "2i", 0.037, 0.7387, 0.6265], ["C", "2i", 0.0476, 0.9247, 0.9618], ["C", "2i", 0.0768, 0.7411, 0.7625], ["C", "2i", 0.203, 0.8226, 0.0132], ["C", "2i", 0.2266, 0.633, 0.8162], ["C", "2i", 0.2886, 0.6781, 0.9417], ["C", "2i", 0.2991, 0.4545, 0.745], ["H", "2i", 0.1304, 0.0426, 0.2107], ["H", "2i", 0.1942, 0.311, 0.5047], ["H", "2i", 0.2574, 0.852, 0.1103], ["H", "2i", 0.267, 0.8172, 0.3872], ["H", "2i", 0.4014, 0.595, 0.9854], ["H", "2i", 0.4638, 0.6918, 0.2617], ["H", "2i", 0.5198, 1.0105, 0.3669], ["O", "2i", 0.1794, 0.3325, 0.6533], ["O", "2i", 0.2036, 0.7953, 0.5589], ["O", "2i", 0.1853, 0.3149, 0.4131], ["O", "2i", 0.3792, 0.8804, 0.3236], ["O", "2i", 0.4906, 0.4305, 0.7917]], "relaxed_in": "r²SCAN+rVV10", "starting_structure": "a measured one from the Crystallography Open Database"}, "values": {"electron_mass_mₑ": 2.5, "electron_masses_by_direction_mₑ": {"at 11° from [1−10]": 1.1, "at 20° from [110]": 5.3, "at 12° from c": 7.5}, "electron_density_of_states_mass_mₑ": 2.8, "effective_density_of_conduction_states_at_300_K_per_cm3": 1.2e+20, "conduction_bottom_at": "zone-boundary point k = (−0.5, 0.5, 0.5)", "distance_to_the_next_conduction_band_eV": 0.68, "hole_mass_mₑ": 5.2, "hole_masses_by_direction_mₑ": {"at 6° from b": 2.4, "at 28° from [11−1]": 9.1, "at 14° from [101]": 18}, "hole_density_of_states_mass_mₑ": 4.8, "effective_density_of_valence_states_at_300_K_per_cm3": 2.6e+20, "valence_top_at": "zone-boundary point k = (0, 0, 0.5)", "distance_to_the_next_valence_band_eV": 0.31}, "ground_state": {"method": "r²SCAN+rVV10", "program": "dft", "energy_above_hull_meV_per_atom": 139, "magnetic_order": "none"}, "notes_on_the_results": {"notes": ["The remaining notes are on the crystal's structure and ground state.", "The crystal's relaxation moved far from the starting structure.", "Its volume ends 9% smaller and its cell's b ends 13% shorter than in the measured structure from which it began. The calculation leaves out thermal and zero-point expansion."], "on_the_method": {"known_error": "We have no test on crystals of molecules or on bands as narrow as its holes', whose masses depend strongly on the functional, and whose real carriers often hop as small polarons."}}, "run_times": {"this_property": ["r²SCAN+rVV10 single point with band energies, 5 runs (40 atoms, 32 k-points): from 14 s (bands at 86 k-points) to 22 s (bands at 320 k-points) on 16 vCPUs (AMD EPYC), summing to 90 s.", "BoltzTraP2, band interpolation and Boltzmann transport (40 atoms, 3 bands, 606 irreducible k-points): 6 s on 4 vCPUs (Intel Xeon).", "Together these used 24 vCPU-minutes."]}}